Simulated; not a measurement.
{"formula": "Sr2HfO4", "space_group": "Pbam", "property": "electric field gradients and quadrupole couplings", "method": {"name": "r²SCAN", "program": "dft", "known_error": "In our tests on 74 crystals, 83 quadrupole couplings of various elements lay typically 10% from the measured ones, and within 25% four times in five, though small ones can be far off."}, "notes": ["The gradients are for atoms at rest. Vzz is the tensor's principal value of largest size. A coupling is the size of eQVzz/h, for the isotope's tabulated quadrupole moment Q (Stone, IAEA, INDC(NDS)-0833, 2021). A site's number counts its element's sites in the structure's order.", "Spin–orbit coupling is left out, which can move the gradients at and beside Hf. In our tests it moved some heavy elements' by next to nothing, and Bi's in Bi₂Se₃ by over half.", "The remaining notes are on the crystal's structure and ground state.", "The gap in r²SCAN is typically 20 to 30% too narrow, by our tests."], "caution": "Some of these results are doubtful; see the notes after them.", "structure": {"cell": {"a": 6.047, "b": 10.249, "c": 3.352}, "sites": [["Sr", "4g", 0.0665, 0.3204, 0], ["Hf", "2b", 0, 0, 0.5], ["O", "4g", 0.2129, 0.0461, 0], ["O", "4h", 0.1314, 0.8149, 0.5]], "relaxed_in": "r²SCAN", "starting_structure": "a calculated one from the Materials Project"}, "values": {"sites": {"Sr": {"Vzz_1e21_V_per_m2": -8.72, "asymmetry": 0.15, "isotope": "87Sr", "quadrupole_coupling_size_MHz": 64.3, "highest_NQR_line_MHz": 10.7}, "Hf": {"Vzz_1e21_V_per_m2": 31.5, "asymmetry": 0.94, "isotope": "177Hf", "quadrupole_coupling_size_MHz": 2565, "highest_NQR_line_MHz": 498}, "O1": {"Vzz_1e21_V_per_m2": 1.92, "asymmetry": 0.66, "Vzz_axis": "along c", "isotope": "17O", "quadrupole_coupling_size_MHz": 1.19, "highest_NQR_line_MHz": 0.332}, "O2": {"Vzz_1e21_V_per_m2": 1.25, "asymmetry": 0.08, "Vzz_axis": "at 88° to its shortest bond (to Hf)", "isotope": "17O", "quadrupole_coupling_size_MHz": 0.772, "highest_NQR_line_MHz": 0.231}}}, "ground_state": {"method": "r²SCAN", "program": "dft", "energy_above_hull_meV_per_atom": 47, "magnetic_order": "none"}, "notes_on_the_results": {"notes": ["By Löwdin's projections, O1's p orbital along the axis of Vzz holds 1.65 electrons, and the two across it 1.68 each on average; O2's p orbital along the axis of Vzz holds 1.65 electrons, and the two across it 1.67 each on average. These counts move charge from anions to cations, so they compare only between sites with like neighbours, and to about 0.03 electron. In our tests an imbalance of under 0.2 electron followed the gradient poorly.", "Where the asymmetry is near 1, Vzz's sign and axis say little.", "The remaining notes are on the crystal's structure and ground state.", "Another structure of this formula, one from the Materials Project in space group P4_2/ncm, lies 36 meV per atom below the crystal."]}, "run_times": {"this_property": ["r²SCAN single point with electric field gradients (14 atoms, 180 k-points): 14 s on 4 vCPUs (AMD EPYC).", "r²SCAN single point (14 atoms, 180 k-points): 20 s on 4 vCPUs (AMD EPYC).", "Together these used 2.3 vCPU-minutes."]}}